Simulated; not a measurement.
{"formula": "BaZnGa", "space_group": "Cmce", "property": "electric field gradients and quadrupole couplings", "method": {"name": "r²SCAN", "program": "dft", "known_error": "In our tests on 74 crystals, 83 quadrupole couplings of various elements lay typically 10% from the measured ones, and within 25% four times in five, though small ones can be far off."}, "notes": ["The gradients are for atoms at rest. Vzz is the tensor's principal value of largest size. A coupling is the size of eQVzz/h, for the isotope's tabulated quadrupole moment Q (Stone, IAEA, INDC(NDS)-0833, 2021)."], "caution": "Some of these results are doubtful; see the notes after them.", "values": {"sites": {"Ba": {"Vzz_1e21_V_per_m2": -11.2, "asymmetry": 0.14, "isotope": "137Ba", "quadrupole_coupling_size_MHz": 63.7, "highest_NQR_line_MHz": 32.0}, "Zn": {"Vzz_1e21_V_per_m2": 4.68, "asymmetry": 0.72, "isotope": "67Zn", "quadrupole_coupling_size_MHz": 13.8, "highest_NQR_line_MHz": 3.83}, "Ga": {"Vzz_1e21_V_per_m2": -1.74, "asymmetry": 0.04, "Vzz_axis": "towards a neighbouring Ga", "isotope": "69Ga", "quadrupole_coupling_size_MHz": 7.21, "highest_NQR_line_MHz": 3.6}}}, "structure": {"cell": {"a": 10.247, "b": 8.809, "c": 7.625}, "sites": [["Ba", "8e", 0.25, 0.1237, 0.25], ["Zn", "8f", 0, 0.1286, 0.5826], ["Ga", "8f", 0, 0.1232, 0.9145]], "relaxed_in": "r²SCAN", "starting_structure": "a calculated one from the Alexandria database"}, "ground_state": {"method": "r²SCAN", "program": "dft", "energy_above_hull_meV_per_atom": 44, "magnetic_order": "none"}, "notes_on_the_results": {"notes": ["Among the atoms of Ga, Vzz lies along 2 different directions.", "By Löwdin's projections, Ga's p orbital along the axis of Vzz holds 0.85 electrons, and the two across it 0.90 each on average. These counts move charge from anions to cations, so they compare only between sites with like neighbours, and to about 0.03 electron. In our tests an imbalance of under 0.2 electron followed the gradient poorly.", "At Ba and Zn, a coarser mesh of k-points may change the gradient by up to a quarter, or by 0.04 × 10²¹ V/m² where it is small."]}, "run_times": {"this_property": ["r²SCAN single point with electric field gradients, 2 runs (12 atoms): 8 s (288 k-points) and 35 s (600 k-points) on 16 vCPUs.", "r²SCAN single point (12 atoms, 288 k-points): 20 s on 16 vCPUs (Intel Xeon).", "Together these used 17 vCPU-minutes."]}}